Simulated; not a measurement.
{"formula": "La3Au3Sb4", "space_group": "I-43d", "property": "phonon spectrum", "method": {"name": "harmonic phonons by finite displacements in r²SCAN+rVV10", "program": "The DFT code for the forces and phonopy 4.13 for the interpolation, with our own scripts for the force constants and sums", "known_error": "In our tests of r²SCAN on insulators without moments, the highest optical frequency at Γ, without any longitudinal shift, was typically 1.3% from the measured one (91 crystals) and the entropy at 298 K 1.2% (62), with nine in ten within about 6 and 4%, but one soft polar mode was 30% too low."}, "notes": ["The force constants are from frozen waves at 3 distinct wavevectors, on a superlattice that is at least 17 Å across.", "The LO–TO splitting is from Born charges and ε∞ found by perturbation theory with r²SCAN.", "The sums over the modes are given whether or not the crystal survives to each temperature, and leave out anharmonicity and thermal expansion.", "An instability between the calculated wavevectors could be missed, as could a weak one to a uniform strain.", "The Debye temperature is that of a Debye spectrum with the same mean frequency, and can lie far from the usual one, which rests on the sound waves.", "The dispersion's lines are in the reciprocal axes of the conventional cell, and run from Γ up to the wave that doubles the primitive cell. A point with * is interpolated, which is least sure for the lowest branches, and can make a real mode imaginary. At ζ = 0 the longitudinal modes have their shift for that direction.", "The values leave out spin–orbit coupling.", "The remaining notes are on the crystal's structure and ground state.", "Without spin–orbit coupling, a narrow gap in r²SCAN+rVV10 of a compound of Sb, Te, Hg or Tl can be too wide as well as too narrow.", "With spin–orbit coupling a gap in r²SCAN+rVV10 is usually too narrow, so it needn't be nearer the real one than the gap without."], "caution": "The crystal's structure or ground state is in some doubt; see the notes after the results.", "structure": {"cell": {"a": 10.158}, "sites": [["La", "12a", 0.375, 0, 0.25], ["Au", "12b", 0.875, 0, 0.25], ["Sb", "16c", 0.0846, 0.0846, 0.0846]], "relaxed_in": "r²SCAN+rVV10", "starting_structure": "a calculated one from the Materials Project"}, "values": {"has_imaginary_modes": false, "highest_frequency_cm-1": 156, "optical_frequencies_at_gamma_cm-1": [51, 51, 51, 52, 52, 52, 58, 58, 58, 64, 65, 65, 69, 69, 69, 84, 84, 94, 94, 94, 97, 101, 101, 101, 103, 103, 103, 111, 111, 111, 116, 119, 119, 119, 122, 122, 122, 124, 129, 129, 129, 131, 131, 131, 135, 135, 141, 141, 141, 145, 145, 145, 150, 150, 150, 153, 153], "frequencies_at_zone_boundary_cm-1": {"N": [40, 40, 42, 42, 50, 50, 54, 54, 58, 58, 60, 60, 65, 65, 67, 67, 68, 68, 86, 86, 92, 92, 94, 94, 96, 96, 100, 100, 106, 106, 106, 106, 112, 112, 114, 114, 120, 120, 123, 123, 126, 126, 132, 132, 133, 133, 136, 136, 137, 137, 141, 141, 143, 143, 147, 147, 152, 152, 155, 155], "H": [47, 47, 47, 47, 51, 51, 55, 55, 55, 55, 55, 55, 74, 74, 74, 74, 74, 74, 89, 89, 90, 90, 90, 90, 90, 90, 105, 105, 105, 105, 111, 111, 111, 111, 111, 111, 117, 117, 117, 117, 117, 117, 136, 136, 136, 136, 136, 136, 137, 137, 137, 137, 141, 141, 152, 152, 152, 152, 152, 152]}, "dispersion_cm-1": {"(ζ, 0, 0)": {"ζ = 0": [0, 0, 0, 51, 51, 52, 52, 52, 52, 58, 58, 59, 64, 65, 65, 69, 69, 69, 84, 84, 94, 94, 94, 97, 101, 101, 101, 103, 103, 104, 111, 111, 111, 116, 119, 119, 119, 122, 122, 122, 124, 129, 129, 131, 131, 131, 135, 135, 136, 141, 141, 141, 145, 145, 145, 150, 150, 153, 153, 153], "ζ = 1/2*": [32, 32, 49, 49, 51, 51, 53, 54, 56, 59, 59, 59, 60, 66, 68, 68, 69, 71, 85, 85, 92, 94, 94, 95, 96, 96, 100, 100, 102, 108, 109, 109, 109, 114, 114, 115, 118, 120, 122, 122, 124, 128, 130, 133, 133, 134, 136, 136, 138, 138, 138, 141, 142, 142, 147, 150, 151, 152, 152, 156], "ζ = 1": [47, 47, 47, 47, 51, 51, 55, 55, 55, 55, 55, 55, 74, 74, 74, 74, 74, 74, 89, 89, 90, 90, 90, 90, 90, 90, 105, 105, 105, 105, 111, 111, 111, 111, 111, 111, 117, 117, 117, 117, 117, 117, 136, 136, 136, 136, 136, 136, 137, 137, 137, 137, 141, 141, 152, 152, 152, 152, 152, 152]}, "(ζ, ζ, 0)": {"ζ = 0": [0, 0, 0, 51, 51, 52, 52, 52, 52, 58, 58, 59, 64, 65, 65, 69, 69, 69, 84, 84, 94, 94, 94, 97, 101, 101, 101, 103, 103, 104, 111, 111, 111, 116, 119, 119, 119, 122, 122, 122, 124, 129, 129, 131, 131, 131, 135, 135, 136, 141, 141, 141, 145, 145, 145, 150, 150, 153, 153, 153], "ζ = 1/4*": [23, 24, 42, 50, 50, 50, 52, 53, 53, 59, 59, 60, 62, 64, 66, 67, 69, 69, 84, 84, 93, 94, 96, 98, 98, 98, 99, 101, 101, 107, 107, 111, 112, 115, 115, 117, 119, 122, 124, 125, 126, 126, 128, 131, 131, 134, 135, 136, 138, 139, 140, 141, 144, 145, 145, 150, 151, 152, 154, 154], "ζ = 1/2": [40, 40, 42, 42, 50, 50, 54, 54, 58, 58, 60, 60, 65, 65, 67, 67, 68, 68, 86, 86, 92, 92, 94, 94, 96, 96, 100, 100, 106, 106, 106, 106, 112, 112, 114, 114, 120, 120, 123, 123, 126, 126, 132, 132, 133, 133, 136, 136, 137, 137, 141, 141, 143, 143, 147, 147, 152, 152, 155, 155]}, "(ζ, ζ, ζ)": {"ζ = 0": [0, 0, 0, 51, 51, 52, 52, 52, 52, 58, 58, 59, 64, 65, 65, 69, 69, 69, 84, 84, 94, 94, 94, 97, 101, 101, 101, 103, 103, 104, 111, 111, 111, 116, 119, 119, 119, 122, 122, 122, 124, 129, 129, 131, 131, 131, 135, 135, 136, 141, 141, 141, 145, 145, 145, 150, 150, 153, 153, 153], "ζ = 1/2*": [44, 44, 46, 46, 46, 46, 50, 50, 59, 59, 59, 59, 64, 64, 69, 69, 69, 69, 85, 85, 91, 91, 91, 91, 100, 100, 100, 100, 106, 106, 110, 110, 110, 110, 112, 112, 120, 120, 120, 120, 129, 129, 133, 133, 133, 133, 133, 133, 139, 139, 139, 139, 147, 147, 149, 149, 149, 149, 155, 155], "ζ = 1": [47, 47, 47, 47, 51, 51, 55, 55, 55, 55, 55, 55, 74, 74, 74, 74, 74, 74, 89, 89, 90, 90, 90, 90, 90, 90, 105, 105, 105, 105, 111, 111, 111, 111, 111, 111, 117, 117, 117, 117, 117, 117, 136, 136, 136, 136, 136, 136, 137, 137, 137, 137, 141, 141, 152, 152, 152, 152, 152, 152]}}, "density_of_states": {"bin_width_cm-1": 10, "percent_of_modes": [0, 0, 1, 2, 6, 11, 9, 2, 3, 11, 8, 10, 8, 14, 9, 7]}, "mean_frequency_cm-1": 102, "mean_frequency_by_element_cm-1": {"La": 107, "Au": 79, "Sb": 115}, "debye_temperature_of_the_mean_frequency_K": 195, "widest_gap_cm-1": 10, "branch_groups": [{"branches": 18, "range_cm-1": [0, 74], "kinetic_energy_percent": {"Au": 67, "Sb": 17, "La": 16}}, {"branches": 42, "range_cm-1": [84, 156], "kinetic_energy_percent": {"Sb": 50, "La": 36, "Au": 14}}], "zero_point_energy_meV_per_atom": 18.9, "vibrational_free_energy_meV_per_atom": {"50 K": 18, "100 K": 10, "200 K": -19, "298 K": -60, "600 K": -230, "1000 K": -515}, "vibrational_entropy_J_per_K_mol_atoms": {"50 K": 7.6, "100 K": 19.6, "200 K": 35.2, "298 K": 44.8, "600 K": 62.0, "1000 K": 74.7}, "isochoric_heat_capacity_J_per_K_mol_atoms": {"50 K": 13.1, "100 K": 20.7, "200 K": 23.7, "298 K": 24.4, "600 K": 24.8, "1000 K": 24.9}, "isochoric_specific_heat_at_298_K_J_per_g_K": 0.163, "mean_on_site_force_constant_N_per_m": {"La": 102, "Au": 87, "Sb": 101}, "rms_displacement_along_one_axis_at_298_K_Å": {"La": 0.087, "Au": 0.099, "Sb": 0.084}, "rms_displacement_along_one_axis_at_0_K_Å": {"La": 0.036, "Au": 0.036, "Sb": 0.037}}, "ground_state": {"method": "r²SCAN+rVV10", "program": "dft", "energy_above_hull_meV_per_atom": 0, "magnetic_order": "none"}, "notes_on_the_results": {"notes": ["The optical frequencies at Γ are without the shift of the longitudinal modes, which takes none above the highest.", "The zone's boundary is listed only where a wave doubles the cell. The softest mode there has 52% of its kinetic energy on Au, 26% on La and 22% on Sb, and moves the atoms mostly across the wavevector. Au moves furthest.", "The remaining notes are on the crystal's structure and ground state.", "The ground state's band edges weren't searched for again with spin–orbit coupling, so its gap with that may be too wide."]}, "run_times": {"this_property": ["r²SCAN+rVV10 single point (20 atoms, 128 k-points): 83 s on 4 vCPUs (AMD EPYC).", "r²SCAN+rVV10 single point, 24 runs: from 67 s (20 atoms, 128 k-points) to 3.7 min (40 atoms, 64 k-points) on 16 vCPUs (AMD EPYC), summing to 59 min.", "r²SCAN DFPT permittivity and Born charges with their ground state (20 atoms, 4×4×4 k-mesh, further k-points of its own for the field's response): 2.8 min on 16 vCPUs (AMD EPYC).", "phonopy, phonon spectrum and thermal properties from given force constants (20 atoms): 3 s on 4 vCPUs (AMD EPYC).", "phonopy, phonon density of states from given force constants (20 atoms): 2 s on 4 vCPUs (AMD EPYC).", "phonopy, phonon dispersion from given force constants (20 atoms): 2 s on 4 vCPUs (AMD EPYC).", "Together these used 16 vCPU-hours."]}}